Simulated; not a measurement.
{"step": "CH3NH2* → CH3NH* + H*", "face": "Mo(110)", "about": "Part of a network of reactions for the thermal atomic layer deposition of Mo on itself. The slab was cut from the crystal at rev-vdW-DF2's lattice (a = 3.149 Å), and is 6.7 Å thick, with its lowest 50% of atoms held. In rev-vdW-DF2's tests of this slab with Cl, CO and an adatom, a finer k-mesh than the energies' moved an energy of adsorption by up to 0.03 eV (1.5%), a wider cell (where the site was the same) by 0.02 eV (0.8%), and more held layers by 0.02 eV (0.9%), where the percentages are of those energies' mean size. ", "method": "Plane-wave PAW DFT in our DFT code. rev-vdW-DF2 made the structures and vibrations, from starts that learned potentials proposed, and r²SCAN+rVV10, optB88-vdW and RPBE are single points on those structures. optB88-vdW is close kin to rev-vdW-DF2, so their agreement shows little, and RPBE has no dispersion, so it binds large fragments too weakly. A star marks what is adsorbed. Each fragment is alone in its cell on a clean face, where a film that grows is crowded and rough. Energies are electronic, with no zero-point energy unless they say so. The slab is Mo64, with its lowest 32 atoms held, in a cell of 1.12 nm² by 25 Å, with a dipole correction. Its k-mesh is 2×2 shifted for structures and 3×3 for energies, which are extrapolated from a Gaussian smearing of 0.2 eV. Each energy had a search for lower electronic states. rev-vdW-DF2's also tested for a magnet, and the other methods have spin only where it found one. Wavenumbers are with the slab held still, so by the reduced mass the stretch of a bond to one of its atoms is too low, by up to about half where that atom is much the lighter. Reactants and products are each at their lowest found, and apart, from runs that aren't among those timed here. Free molecules and solids were relaxed in rev-vdW-DF2 too, in cells and meshes of their own, and each method has one cutoff for them and the slab. Atoms count as bonded within 1.22 times the sum of their covalent radii plus 0.1 Å, and hollows of different stacking aren't told apart.", "search": "The learned potential PET-MAD began 18 scans and 40 guesses with the bonds half made, and refined the lowest, which it also tried at 24 other places. DFT tried 3 of the lowest paths, and a lower one may exist. Moves between sites and conformers are taken to be faster than the step. One calculator jumped between all these structures, which is the likely cause of any warning on its trajectory's energy.", "known_errors": ["Against 15 barriers of small molecules on Ru, Rh, Ir and NiAl, derived from measurements (three are those of functionals that match molecular beams, one of them RPBE), the mean absolute error was 0.41 eV (46% of the mean size) in rev-vdW-DF2, 0.50 (55%) in r²SCAN+rVV10, 0.35 (39%) in optB88-vdW and 0.16 (18%) in RPBE. On average rev-vdW-DF2 put the 7 from the gas 0.56 eV (77%) too low, the 5 splittings on the surface 0.29 eV (31%) too low and the 3 recombinations 0.28 eV (22%) too high. In rev-vdW-DF2, 29 differences between them of over 0.2 eV (0.87 on average) were 58% off, and 86% had the right sign. So rev-vdW-DF2 missed our pass mark (0.2 eV and 25%, with differences under 50% off and 85% right in sign). RPBE met it. Trends between faces are barely tested. No measured case had a halogen, a precursor or a large ligand, or was on Mo or a silicide.", "A random 162 steps were searched again on PET-MAD alone, about three times as hard and from another seed. In rev-vdW-DF2 its top was over 0.1 eV lower (about 14% of a typical barrier) in 24, and that much higher in 11. Only 10 of the lower ones were converged saddles that lead to the products, and those were at most 0.5 eV lower.", "As a test of the program alone, VASP made r²SCAN+rVV10 single points on the same structures for 1099 steps of smaller fragments without spin. Its barriers differed from our DFT code's by a mean 0.004 eV (0.6% of their mean size), and by at most 0.03."], "outcome": "The top is a saddle that was converged on DFT's forces, with a negative curvature along its mode. DFT relaxations from its two sides gave the structures before and after it. Those could stop at 0.05 eV/Å, so either may be a shelf and no true minimum.", "top_above_the_reactants_eV": {"rev-vdW-DF2": 0.74, "r²SCAN+rVV10": 0.77, "optB88-vdW": 0.8, "RPBE": 0.91, "range": "0.17 eV, 21% of their mean size (0.06 eV without RPBE)"}, "top_above_the_free_molecule_eV": {"rev-vdW-DF2": -0.54, "r²SCAN+rVV10": -0.63, "optB88-vdW": -0.5, "RPBE": 0.25, "range": "0.88 eV, 183% of their mean size (0.13 eV without RPBE)", "signs": "differ, but only by RPBE's"}, "reaction_energy_eV": {"rev-vdW-DF2": -0.81, "r²SCAN+rVV10": -0.88, "optB88-vdW": -0.79, "RPBE": -0.6, "range": "0.28 eV, 36% of their mean size (0.09 eV without RPBE)", "signs": "agree"}, "rates": {"about": "By transition-state theory, at kT/h over the highest in free energy of the top and the two sides, with no tunnelling, diffusion or count of equivalent paths. Where two fragments meet, a constant is per site, and is to be multiplied by both coverages. The adsorbate's atoms vibrate harmonically on a rigid slab, with imaginary modes and those under 50 cm⁻¹ raised to that, which understates the entropy of what is loosely bound.", "°C": [200, 300, 400], "forward": {"rev-vdW-DF2_zero_point_change_to_the_top_eV": -0.2, "rev-vdW-DF2_prefactor_over_the_top_at_300_°C_per_s": "2.2e+12", "log10_rate_constant_per_s": {"rev-vdW-DF2": [6.4, 7.5, 8.3], "r²SCAN+rVV10": [6.2, 7.3, 8.1], "optB88-vdW": [5.9, 7.0, 7.9], "RPBE": [4.7, 6.1, 7.1], "range": [1.7, 1.4, 1.2], "range_without_RPBE": [0.5, 0.5, 0.4]}}, "backward": {"rev-vdW-DF2_zero_point_change_to_the_top_eV": -0.02, "rev-vdW-DF2_prefactor_over_the_top_at_300_°C_per_s": "1.6e+13", "log10_rate_constant_per_s": {"rev-vdW-DF2": [-3.2, -0.3, 1.8], "r²SCAN+rVV10": [-4.2, -1.1, 1.0], "optB88-vdW": [-3.6, -0.6, 1.5], "RPBE": [-2.7, 0.1, 2.1], "range": [1.5, 1.2, 1.1], "range_without_RPBE": [1.0, 0.8, 0.8]}}, "from_the_gas": {"about": "Of an ideal gas that is trapped at every collision, and then either leaves or takes this step, on 15 sites a nm².", "collisions_per_site_and_s_at_10_Pa": [14000.0, 13000.0, 12000.0], "log10_chance_per_collision": {"rev-vdW-DF2": [0.0, 0.0, 0.0], "r²SCAN+rVV10": [0.0, 0.0, 0.0], "optB88-vdW": [0.0, 0.0, -0.1], "RPBE": [-5.6, -5.2, -4.9], "range": [5.6, 5.2, 4.9], "range_without_RPBE": [0.0, 0.0, 0.1]}}}, "in_rev-vdW-DF2": {"apart": {"CH3NH2*": "N to 1 Mo", "CH3NH*": "N to 2 Mo", "H*": "H to 3 Mo"}, "along_the_path": {"before": {"eV_against_the_top_on_the_structures_mesh": -0.68, "parting_N5–H6_Å": 1.03, "bonded": "N to 1 Mo"}, "top": {"eV_against_the_top_on_the_structures_mesh": 0.0, "parting_N5–H6_Å": 1.34, "bonded": "N to 2 Mo; H to 1 Mo"}, "after": {"eV_against_the_top_on_the_structures_mesh": -1.47, "parting_N5–H6_Å": 2.45, "bonded": "N to 2 Mo; H to 3 Mo"}}, "at_the_top": {"bonds_to_the_slab_Å": {"N5–Mo(s)": [2.25, 2.38], "H6–Mo(s)": [1.91]}, "own_bonds_Å": {"C1–H2": 1.1, "C1–H3": 1.1, "C1–H4": 1.1, "C1–N5": 1.49, "N5–H6": 1.34, "N5–H7": 1.03}, "bader_charge_e": -0.32, "bader_charges_e": {"C1": 0.29, "H2": 0.02, "H3": 0.01, "H4": 0.03, "N5": -1.06, "H6": 0.04, "H7": 0.36}, "work_function_eV": {"clean": 4.84, "with_it": 4.25}, "d_band_centre_of_the_bonded_atoms_when_clean_eV": -0.21, "largest_move_of_a_slab_atom_Å": 0.13, "wavenumbers_cm-1": "1271i 93 113 133 230 258 382 595 925 970 1071 1101 1303 1387 1415 1428 1549 2919 2986 3009 3265", "structure_Å": "C1 0.00 0.00 3.04; H2 -0.82 0.34 3.69; H3 -0.25 -0.99 2.64; H4 0.93 -0.09 3.62; N5 0.20 0.96 1.92; H6 -0.87 1.71 1.63; H7 0.64 1.80 2.31; Mo(s) -1.24 0.73 0.04; Mo(s) 1.49 0.60 0.11"}}, "notes": ["No barrier was sought between the gas and its adsorbed state."], "run_times": ["a search for a fragment's poses with the learned potential PET-MAD (71 atoms): 87 s on 16 vCPUs (AMD EPYC).", "a search for a step's saddles with the learned potential PET-MAD (71 atoms): 696 s on 16 vCPUs (AMD EPYC).", "rev-vdW-DF2 search for a saddle and its ends in our DFT code, with the learned potential PET-MAD choosing the steps (71 atoms): 780 s on 16 vCPUs (AMD EPYC).", "rev-vdW-DF2 relaxation of a slab in our DFT code (64 atoms): 29 s on 16 vCPUs (AMD EPYC).", "rev-vdW-DF2 single point on a slab in our DFT code, with a search for lower electronic states, 3 runs (64 to 71 atoms): 20 to 281 s each on 16 vCPUs (AMD EPYC).", "r²SCAN+rVV10 single point on a slab in our DFT code, with a search for lower electronic states, 2 runs (64 to 71 atoms): 131 to 166 s each on 16 vCPUs (AMD EPYC).", "optB88-vdW single point on a slab in our DFT code, with a search for lower electronic states, 2 runs (64 to 71 atoms): 41 to 46 s each on 16 vCPUs (AMD EPYC).", "RPBE single point on a slab in our DFT code, with a search for lower electronic states, 2 runs (64 to 71 atoms): 45 s each on 16 vCPUs (AMD EPYC).", "rev-vdW-DF2 force constants of an adsorbate by finite differences in our DFT code, 2 runs (71 atoms): 194 to 332 s each on 16 vCPUs (AMD EPYC)."]}